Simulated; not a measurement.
{"formula": "Ge3N4", "space_group": "P31c", "property": "Raman spectrum", "method": {"name": "harmonic modes at Γ, from force constants, Born charges and Raman tensors by perturbation theory in r²SCAN, with Placzek's formula for a powder's areas at 532 nm and 300 K, off resonance", "program": "The DFT code, with our own scripts for the modes, their symmetries and their areas", "known_error": "In our tests on 40 insulators, half of 110 measured Raman lines were met within 1.4%, and nine in ten within 7%; the line of largest area was the one that is measured strongest in 8 of 10 crystals (whose spectra we took from memory), and no efficiency was set against a measured one."}, "notes": ["Strongest means of largest area. Widths aren't calculated, and a narrow line may stand taller.", "Only a few kinds of bond are examined in naming a mode's motion, so it may also stretch others.", "The remaining notes are on the crystal's structure and ground state.", "The gap in r²SCAN is typically 20 to 30% too narrow, by our tests."], "caution": "Some of these results are doubtful; see the notes after them.", "values": {"lines_allowed_by_symmetry": 40, "strongest_line_cm-1": 164, "strongest_line_percent_of_area": 27, "strongest_line_efficiency_1e-9_per_cm_per_sr": 63, "total_efficiency_1e-9_per_cm_per_sr": 230, "lines": [{"frequency_cm-1": 118, "symmetry": "E", "area_percent_of_strongest": "<1", "kinetic_energy_and_motion": "Ge 80%, N 20%"}, {"frequency_cm-1": 130, "symmetry": "A1", "area_percent_of_strongest": 2, "kinetic_energy_and_motion": "Ge 85%"}, {"frequency_cm-1": 141, "symmetry": "E", "area_percent_of_strongest": "<1", "kinetic_energy_and_motion": "Ge 78%, N 22%"}, {"frequency_cm-1": 161, "symmetry": "E", "area_percent_of_strongest": "<1", "kinetic_energy_and_motion": "Ge 85%, N 15%"}, {"frequency_cm-1": 164, "symmetry": "A1", "area_percent_of_strongest": 100, "kinetic_energy_and_motion": "Ge 74%, N 26%"}, {"frequency_cm-1": 183, "symmetry": "E", "area_percent_of_strongest": 7, "kinetic_energy_and_motion": "Ge 86%"}, {"frequency_cm-1": 203, "symmetry": "E", "area_percent_of_strongest": 4, "kinetic_energy_and_motion": "Ge 90%"}, {"frequency_cm-1": 206, "symmetry": "A1", "area_percent_of_strongest": 7, "kinetic_energy_and_motion": "N 80%, Ge 20%"}, {"frequency_cm-1": 211, "symmetry": "E", "area_percent_of_strongest": 3, "kinetic_energy_and_motion": "Ge 81%, N 19%"}, {"frequency_cm-1": 220, "symmetry": "E", "area_percent_of_strongest": 1, "kinetic_energy_and_motion": "Ge 83%, N 17%"}, {"frequency_cm-1": 237, "symmetry": "A1", "area_percent_of_strongest": 6, "kinetic_energy_and_motion": "N 88%"}, {"frequency_cm-1": 256, "symmetry": "E", "area_percent_of_strongest": 3, "kinetic_energy_and_motion": "Ge 51%, N 49%"}, {"frequency_cm-1": 263, "symmetry": "A1", "area_percent_of_strongest": 28, "kinetic_energy_and_motion": "N 66%, Ge 34%"}, {"frequency_cm-1": 279, "symmetry": "E", "area_percent_of_strongest": "<1", "kinetic_energy_and_motion": "N 73%, Ge 27%"}, {"frequency_cm-1": 299, "symmetry": "E", "area_percent_of_strongest": 5, "kinetic_energy_and_motion": "N 69%, Ge 31%"}, {"frequency_cm-1": 315, "symmetry": "E", "area_percent_of_strongest": 1, "kinetic_energy_and_motion": "N 61%, Ge 39%"}, {"frequency_cm-1": 338, "symmetry": "A1", "area_percent_of_strongest": 13, "kinetic_energy_and_motion": "Ge 79%, N 21%"}, {"frequency_cm-1": 350, "symmetry": "A1", "area_percent_of_strongest": 21, "kinetic_energy_and_motion": "Ge 50%, N 50%"}, {"frequency_cm-1": 359, "symmetry": "E", "area_percent_of_strongest": 4, "kinetic_energy_and_motion": "Ge 65%, N 35%"}, {"frequency_cm-1": 367, "symmetry": "E", "area_percent_of_strongest": 7, "kinetic_energy_and_motion": "Ge 78%, N 22%"}, {"frequency_cm-1": 390, "symmetry": "E", "area_percent_of_strongest": 7, "kinetic_energy_and_motion": "Ge 90%"}, {"frequency_cm-1": 400, "symmetry": "A1", "area_percent_of_strongest": 41, "kinetic_energy_and_motion": "Ge 77%, N 23%"}, {"frequency_cm-1": 405, "symmetry": "E", "area_percent_of_strongest": 3, "kinetic_energy_and_motion": "Ge 74%, N 26%"}, {"frequency_cm-1": 423, "symmetry": "A1", "area_percent_of_strongest": 8, "kinetic_energy_and_motion": "Ge 52%, N 48%"}, {"frequency_cm-1": 725, "symmetry": "E", "area_percent_of_strongest": "<1", "kinetic_energy_and_motion": "N 86%; stretches Ge–N"}, {"frequency_cm-1": 733, "symmetry": "A1", "area_percent_of_strongest": 2, "kinetic_energy_and_motion": "N 87%; stretches Ge–N"}, {"frequency_cm-1": 746, "symmetry": "E", "area_percent_of_strongest": 3, "kinetic_energy_and_motion": "N 89%; stretches Ge–N"}, {"frequency_cm-1": 761, "symmetry": "E", "area_percent_of_strongest": 14, "kinetic_energy_and_motion": "N 91%; stretches Ge–N"}, {"frequency_cm-1": 765, "symmetry": "A1", "area_percent_of_strongest": 5, "kinetic_energy_and_motion": "N 89%; stretches Ge–N"}, {"frequency_cm-1": 779, "symmetry": "E", "area_percent_of_strongest": 5, "kinetic_energy_and_motion": "N 92%; stretches Ge–N"}, {"frequency_cm-1": 787, "symmetry": "E", "area_percent_of_strongest": 2, "kinetic_energy_and_motion": "N 92%; stretches Ge–N"}, {"frequency_cm-1": 795, "symmetry": "E", "area_percent_of_strongest": 10, "kinetic_energy_and_motion": "N 92%; stretches Ge–N"}, {"frequency_cm-1": 805, "symmetry": "E", "area_percent_of_strongest": 4, "kinetic_energy_and_motion": "N 92%; stretches Ge–N"}, {"frequency_cm-1": 823, "symmetry": "A1", "area_percent_of_strongest": "<1", "kinetic_energy_and_motion": "N 92%; stretches Ge–N"}, {"frequency_cm-1": 823, "symmetry": "E", "area_percent_of_strongest": 2, "kinetic_energy_and_motion": "N 95%; stretches Ge–N"}, {"frequency_cm-1": 842, "symmetry": "E", "area_percent_of_strongest": 25, "kinetic_energy_and_motion": "N 97%; stretches Ge–N"}, {"frequency_cm-1": 871, "symmetry": "E", "area_percent_of_strongest": 5, "kinetic_energy_and_motion": "N 96%; stretches Ge–N"}, {"frequency_cm-1": 874, "symmetry": "A1", "area_percent_of_strongest": "<1", "kinetic_energy_and_motion": "N 94%; stretches Ge–N"}, {"frequency_cm-1": 883, "symmetry": "E", "area_percent_of_strongest": 5, "kinetic_energy_and_motion": "N 95%; stretches Ge–N"}, {"frequency_cm-1": 900, "symmetry": "E", "area_percent_of_strongest": 8, "kinetic_energy_and_motion": "N 96%; stretches Ge–N"}], "optical_modes_by_where_symmetry_allows_them": {"Raman and infrared": "13A1 + 27E", "neither Raman nor infrared": "14A2"}, "mean_electronic_permittivity": 4.78}, "structure": {"cell": {"a": 8.215, "c": 5.94}, "sites": [["Ge", "6c", 0.0823, 0.5115, 0], ["Ge", "6c", 0.0859, 0.8326, 0.2963], ["N", "2a", 0, 0, 0.2972], ["N", "2b", "1/3", "2/3", 0.9391], ["N", "6c", 0.0032, 0.6835, 0.0428], ["N", "6c", 0.0447, 0.3884, 0.2722]], "relaxed_in": "r²SCAN", "starting_structure": "a calculated one from the Materials Project"}, "ground_state": {"method": "r²SCAN", "program": "dft", "energy_above_hull_meV_per_atom": 0, "magnetic_order": "none"}, "notes_on_the_results": {"notes": ["For the three strongest lines, the sites with at least 15% of the kinetic energy are: Ge1 (38%) and Ge2 (36%) in the A1 line at 164 cm⁻¹; Ge2 (44%) and Ge1 (33%) in the A1 line at 400 cm⁻¹; N3 (31%), N4 (29%) and Ge2 (21%) in the A1 line at 263 cm⁻¹. An element's sites are numbered in the structure's order.", "With a least direct gap of only 2.82 eV in r²SCAN, the Raman strengths are rough, and in our test a gap of 1.2 eV gave ZnO the wrong strongest line. They grow fast as a gap narrows, so any error in the gap shows in them, and a laser of 2.33 eV that is near the real gap, or above it, gives other strengths, by resonance.", "Polar modes are given at their transverse frequencies, with only the Raman area that is scattered within about 15 cm⁻¹ of those. Their longitudinal and oblique waves scatter at other frequencies, up to 909 cm⁻¹, and are left out of the lines, the total and the shares.", "A separate calculation of its harmonic spectrum, by frozen waves, found no imaginary mode at its own wavevectors."]}, "run_times": {"this_property": ["r²SCAN DFPT Γ-point phonons, permittivity and Born charges with their ground state (28 atoms, 80 k-points, further k-points of its own for the field's response): 2.8 min on 16 vCPUs (AMD EPYC).", "r²SCAN DFPT Raman tensors and χ⁽²⁾ with their ground state (28 atoms, 36 k-points, 96-point k-mesh for the density and further k-points of its own for the field's response): 3.9 min on 16 vCPUs (AMD EPYC).", "Together these used 1.8 vCPU-hours."]}}